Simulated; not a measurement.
{"title": "Diffusion of Si through Au, by vacancies", "series": ["Guests in Au, on the host's site", "Si in elemental metals, on the host's site"], "method": "Plane-wave PAW DFT in our DFT code, in a neutral periodic cell of the ideal crystal, of fixed size, at 0 K, with no zero-point energy or spin–orbit coupling. The learned potential PET-MAD-S 1.6 proposed starting structures, and gives none of the values. r²SCAN relaxed them with quicker settings: a 2×2×2 k-mesh, a smearing of 0.2 eV, coarser grids, larger cores for a host's late metals, and plane waves that fade out around 390 eV. r²SCAN's energies are single points at those structures, on a 6×6×6 mesh (interpolated from a coarser one) with that cutoff at 450 eV and a search for lower electronic and magnetic states, and are extrapolated from a smearing of 0.1 eV to none. PBEsol, RPBE and optB86b-vdW gave single points on the coarse mesh, with spin only where r²SCAN has moments and with those structures stretched to each one's own lattice, and take r²SCAN's correction for the mesh.", "search": "The potential found 6 forms and tried 67 paths between them. r²SCAN then made 11 relaxations, screened the saddles that could matter by single points, and made 25 climbing-image elastic bands, from bent starts. No saddle's vibrations were calculated. The search allows one vacancy, within 5.3 Å of the guest, and at most one host atom on a wrong site, so it leaves out clusters of vacancies. This is diffusion through the perfect lattice, while in a real film grain boundaries are often much faster.", "definitions": "The migration barrier is the highest saddle of the lowest path found on which the guest can travel without end, over the defect's lowest form. The pair has to travel as a whole, so the vacancy must also get round the guest, or leave it and come back. A binding energy is positive where the two attract. The activation energies are the highest saddle over the lone guest on its site, with and without the cost of making the vacancy, and hold at low temperature while few guests are paired. But where a vacancy costs less than the binding energy, most guests on these sites are paired in equilibrium, so the one with equilibrium vacancies counts from the pair, and equals the migration barrier. Clusters aren't allowed for. A guest that prefers another sort of site has to pay that difference too. A removed host atom joins the host. A relaxation volume is by how much the defect would swell a free crystal, and directions are on the conventional cell's three axes.", "known_errors": "Against measurements, the main method's activation energies were 7% off on average (0.23 eV, and at worst 32% too low, for Pt in Pt) for self-diffusion in 9 metals, and 6% off on average (0.22 eV, and at worst 17% too high, for Al in Zr) for 14 solutes in Ni, W, Ti and Zr. Differences between guests in one host were off by 0.28 eV, which is 74% of their mean size, and 10 of the 11 over 0.3 eV had the right sign. That misses our mark for the differences. The barrier wasn't checked apart from the other terms. In tests, a final mesh 1.6 times as dense moved 9 barriers by 0.01 eV on average (0.4% of their size, and 0.03 eV at most), and 21 vacancies' formation energies by 0.03 eV on average (1.4% of their size, and 0.13 eV at most). Cells of twice the size moved 14 barriers by 0.09 eV on average (3.0% of their size, and 0.39 eV at most), and 12 vacancies' formation energies by 0.07 eV on average (2.3% of their size, and 0.29 eV at most). VASP in our DFT code's place moved 7 barriers by 0.01 eV on average (0.3% of their size, and 0.02 eV at most), and 4 vacancies' formation energies by 0.01 eV on average (0.3% of their size, and 0.02 eV at most). The search can miss a lower path or form. Of 53 routes that a test searched again, twice as hard and with other potentials, 4 ended with a saddle or a resting form over 0.1 eV lower, and 2 with one that much higher, by up to 23% of the barrier. Binding energies are less sure in proportion. The denser mesh moved 7 of them by 0.03 eV on average (9% of their size, and 0.06 eV at most), and the larger cells moved 10 by 0.04 eV (10%, and 0.14 eV at most).", "doubts": ["Some of these results are doubtful; see the notes after them."], "host": {"name": "Au", "structure": "face-centred cubic", "space_group": "Fm-3m (225)", "r²SCAN lattice constants, Å": [4.125, 4.125, 4.125], "r²SCAN bulk modulus, GPa": 154, "supercell": "108 sites, at least 12.37 Å from their images"}, "values": {"migration barrier, eV": {"r²SCAN": 0.03, "PBEsol": -0.01, "RPBE": 0.06, "optB86b-vdW": 0.0}, "vacancy's formation energy, eV": {"r²SCAN": 0.43, "PBEsol": 0.66, "RPBE": 0.29, "optB86b-vdW": 0.61}, "activation energy with equilibrium vacancies, eV": {"r²SCAN": 0.23, "PBEsol": 0.7, "RPBE": 0.18, "optB86b-vdW": 0.56}, "binding energy of the lowest pair, eV": {"r²SCAN": 0.24, "PBEsol": -0.05, "RPBE": 0.17, "optB86b-vdW": 0.05}, "activation energy at a fixed concentration of vacancies, eV": {"r²SCAN": -0.2, "PBEsol": 0.05, "RPBE": -0.11, "optB86b-vdW": -0.05}, "r²SCAN binding energy of a pair 5.05 Å apart, partly with the quicker settings, eV": 0.0, "the path's highest hop that moves the guest": {"in which": "an atom of Au moves 2.64 Å and the guest moves 2.13 Å", "its top over the lowest pair, eV": {"r²SCAN": 0.03, "PBEsol": 0.01, "RPBE": 0.06, "optB86b-vdW": 0.02}}, "directions": "That barrier is for travel in all three dimensions.", "agreement": "r²SCAN, PBEsol, RPBE and optB86b-vdW put the migration barrier from -0.01 to 0.06 eV, and differ on its sign."}, "rates": {"about": "Each is log₁₀ of a rate in s⁻¹, as ν exp(−E/kT) with that functional's energy. ν is 0.55 THz, the frequency in a sine-shaped well of the limiting hop's r²SCAN height, length and mass. That leaves out the entropy and the number of equivalent hops, which can add two or more decades, and an error of 0.1 eV is 0.75 decades at 400 °C. Where the barrier is under a few kT, this law doesn't hold.", "one pair's passages over the highest saddle": {"100 °C": {"r²SCAN": 11.3, "PBEsol": 11.7, "RPBE": 10.9, "optB86b-vdW": 11.7}, "400 °C": {"r²SCAN": 11.5, "PBEsol": 11.7, "RPBE": 11.3, "optB86b-vdW": 11.7}, "800 °C": {"r²SCAN": 11.6, "PBEsol": 11.7, "RPBE": 11.5, "optB86b-vdW": 11.7}}, "one guest atom's, with equilibrium vacancies": {"100 °C": {"r²SCAN": 8.7, "PBEsol": 2.2, "RPBE": 9.3, "optB86b-vdW": 4.1}, "400 °C": {"r²SCAN": 10.0, "PBEsol": 6.5, "RPBE": 10.4, "optB86b-vdW": 7.5}, "800 °C": {"r²SCAN": 10.7, "PBEsol": 8.4, "RPBE": 10.9, "optB86b-vdW": 9.1}}}, "the lowest form, in r²SCAN": {"form": "The guest is on a site of Au, 0.56 Å from its centre. Empty or shared sites: Au (2.4 Å from the guest), Au (3.5 Å from the guest). An atom of Au lies off the sites, 2.48 Å from the guest.", "guest's nearest atoms' distances, Å": {"Au": [2.48, 2.53, 2.53, 2.53, 2.53, 2.98, 2.99]}, "guest's Bader charge, e": 1.02, "guest's Bader volume, Å³": 12.4, "guest's moment, μB": 0.0, "relaxation volume, Å³": -4.4, "atoms around the guest (x y z from it, Å)": "Au 1.76 1.75 0.00; Au 0.37 -1.63 -1.90; Au 0.37 -1.63 1.90; Au -1.62 0.36 -1.90; Au -1.62 0.36 1.90; Au -1.63 2.50 0.00; Au 2.50 -1.63 0.00; Au 0.34 2.52 -2.21; Au 0.34 2.52 2.21; Au 2.53 0.34 -2.21; Au 2.53 0.34 2.21"}, "the highest saddle, in r²SCAN": {"on a hop in which": "an atom of Au moves 2.64 Å and the guest moves 2.13 Å", "guest's nearest atoms' distances, Å": {"Au": [2.45, 2.45, 2.49, 2.49, 2.61, 2.93]}, "guest's Bader charge, e": 1.0, "guest's Bader volume, Å³": 13.9, "guest's moment, μB": 0.0, "relaxation volume, Å³": -5.5, "atoms around the guest (x y z from it, Å)": "Au 0.96 2.17 -0.59; Au 0.96 -2.17 -0.59; Au -1.08 -1.79 1.35; Au -1.08 1.79 1.35; Au 0.70 0.00 -2.51; Au 2.89 0.00 -0.48; Au -1.21 -2.08 -2.64; Au -1.21 2.08 -2.64"}, "path": {"about": "Energies here are r²SCAN's with the quicker settings, over form A, which is the lowest with the final ones. These hops can be repeated without end, and each round advances the guest by 1.46 Å along [1 0 1] on average.", "forms": {"A": {"energy, eV": 0.0, "form": "The guest is on a site of Au, 0.56 Å from its centre. Empty or shared sites: Au (2.4 Å from the guest), Au (3.5 Å from the guest). An atom of Au lies off the sites, 2.48 Å from the guest."}}, "hops": [{"from": "A", "to": "A", "in which": "an atom of Au moves 2.64 Å and the guest moves 2.13 Å", "top, eV": 0.09}]}, "notes_on_the_results": {"doubts": ["In at least one method the saddle hardly lies above the resting form, or lies below it, so that method's barrier is too small to resolve at these structures.", "The host's atoms are arranged otherwise in the lowest pair than round the lone vacancy. The other methods take r²SCAN's choice for each, which may itself make their binding energies differ."]}, "run_times": ["r²SCAN relaxation of the perfect supercell, in our DFT code (108 atoms): 112 s on 16 vCPUs (AMD EPYC).", "r²SCAN single points at the full cutoff, on the fine mesh with a search for lower electronic states, and on the coarse mesh, in our DFT code, 8 runs (107 to 108 atoms): 39 to 46 s each on one H100.", "single points in PBEsol, RPBE, optB86b-vdW, in our DFT code, 4 runs (107 to 108 atoms): 10 to 28 s each on one H100.", "relaxations of a reference crystal or molecule in each functional, in our DFT code, 4 runs (1 to 8 atoms): 6 to 14 s each on 8 vCPUs (AMD EPYC, Intel Xeon).", "a search for forms and paths with the learned potential PET-MAD-S 1.6, which only proposes structures (107 atoms): 1,320 s on 8 vCPUs (AMD EPYC).", "a stretch of the search for the lowest path, which is many r²SCAN relaxations and elastic bands, in our DFT code (107 atoms): 721 s on one H100.", "a search for single sites' forms with the learned potential PET-MAD-S 1.6, which only proposes structures, 2 runs (107 to 108 atoms): 192 to 205 s each on 4 vCPUs (AMD EPYC, Intel Xeon).", "r²SCAN relaxations of one site, in our DFT code, 2 runs (107 to 108 atoms): 84 to 112 s each on 8 vCPUs (AMD EPYC, AMD EPYC 9755)."]}